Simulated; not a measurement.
{"formula": "CeVO4", "space_group": "I4_1/amd", "property": "the elastic constants, and the bulk, shear and Young's moduli", "method": {"name": "small strains, starting from the crystal as relaxed in rVV10", "program": "VASP 6.6.1", "run_in": "rVV10", "as_run": ["VASP strained the relaxed crystal, in rVV10."], "in_general": "The cell is strained slightly along each independent direction, its atoms are relaxed, and the elastic constants are read from the stresses, in the ground state's own method and magnetic order. The moduli are Hill's means for a dense polycrystal at 0 K. They say how a perfect crystal gives at first, and nothing of when it yields or breaks. Our DFT code, VASP or ABINIT gives the forces and stresses, and our own scripts fit the constants to them. Outside our DFT code they also relax the atoms, and they correct VASP's stress for its cutoff.", "caveats": ["The ground state's runs didn't search the filling of the open d or f shell, so a state of lower energy, perhaps with a gap, may have been missed."]}, "notes": ["VASP strained the relaxed crystal, in rVV10."], "structure": {"origin_choice": 2, "cell": {"a": 7.382, "c": 6.527}, "sites": [["Ce", "4a", 0, 0.75, 0.125], ["V", "4b", 0, 0.25, 0.375], ["O", "16h", 0, 0.0683, 0.2045]], "relaxed_in": "rVV10", "starting_structure": "a measured one from the Crystallography Open Database"}, "values": {"bulk_modulus_in_GPa": null, "shear_modulus_in_GPa": null, "Young's_modulus_in_GPa": null}, "notes_on_the_results": {"notes": ["Stiffness: no result. A strained cell's calculation didn't finish."]}, "run_times": {"this_calculation": ["The learned potential PET-OMat, finite-difference Hessian to precondition DFT's relaxation (12 atoms): 14 s on 4 vCPUs (Intel Xeon).", "VASP, rVV10 relaxation in a fixed cell for the elastic constants, unfinished (12 atoms, 10×10×10 k-mesh, spin-polarised): 6.0 h on 16 vCPUs (AMD EPYC).", "Together these used 96 vCPU-hours."]}}